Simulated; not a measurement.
{"formula": "SmFeB4", "space_group": "Pbam", "property": "plasma frequency and Fermi velocity", "method": {"name": "r²SCAN", "program": "Our DFT code and BoltzTraP2 26.3.1", "known_error": "In our tests on 28 metals, its plasma frequencies missed the measured ones by 13% in the median and were mostly too high, most of all in the magnets Fe and FeSn, at 1.7 and 2.6 times the measured."}, "notes": ["BoltzTraP2 interpolated the bands from 402 irreducible k-points. The sums over the Fermi surface are at 300 K, without spin–orbit coupling. The plasma frequency is Drude's, unscreened. All electrons are taken to have one mean free path λ, which isn't calculated. Correlations that make electrons heavier are left out.", "These are the figures of the magnetic order that is given, and can change much with that order.", "The remaining notes are on the crystal's structure and ground state.", "A real form can lie above another if it is made at high pressure or temperature. DFT can also misrank two forms, as r²SCAN puts rutile above anatase, and hcp Co above bcc.", "Sm is calculated as trivalent, with its 4f electrons held in the core, so their moment and levels are left out. Its PAW file is pslibrary's, regenerated with an added f projector that was set by agreement with VASP.", "r²SCAN puts the magnetic metals Cr, Fe and Co too low in energy beside many of their compounds, so one that has been made can seem unstable, most of all where that element is among its competing phases.", "r²SCAN can give a metal moments that are too large, or that the real one lacks, and can choose the wrong order."], "caution": "The crystal's structure or ground state is in some doubt; see the notes after the results.", "values": {"plasma_frequency_eV": 2.2, "rms_fermi_velocity_1e5_m_per_s": 2.95, "resistivity_times_mean_free_path_1e-16_ohm_m2": 32.1, "lowest_plasma_frequency_eV": 1.92, "highest_plasma_frequency_eV": 2.61, "resistivity_times_mean_free_path_along_best_axis_1e-16_ohm_m2": 21.3, "resistivity_times_mean_free_path_along_worst_axis_1e-16_ohm_m2": 45.2, "spin_polarisation_of_current_percent": 59}, "structure": {"cell": {"a": 5.962, "b": 11.552, "c": 3.487}, "sites": [["Sm", "4g", 0.126, 0.1505, 0], ["Fe", "4g", 0.1267, 0.4172, 0], ["B", "4h", 0.0223, 0.6887, 0.5], ["B", "4h", 0.1115, 0.5459, 0.5], ["B", "4h", 0.1411, 0.9668, 0.5], ["B", "4h", 0.2223, 0.8178, 0.5]], "relaxed_in": "r²SCAN", "starting_structure": "a measured one from the Crystallography Open Database"}, "ground_state": {"method": "r²SCAN", "program": "our DFT code", "energy_above_hull_meV_per_atom": 34, "magnetic_order_without_4f_moments": "ferromagnetic", "kind_of_order_is_decided_in_this_method": false}, "notes_on_the_results": {"notes": ["The plasma frequency is 2.61 eV along c, 2.00 along b and 1.92 along a, with a root mean square of 2.20.", "The resistivity times λ is 21.3 × 10⁻¹⁶ Ω m² along c, 40.9 along b and 45.2 along a, with a harmonic mean of 32.1.", "The mean plasma frequency is 1.96 eV for the majority spin and 0.99 eV for the minority spin, which add in squares. In these sums the two spins have 0.14 and 0.07 states per eV and atom, with root-mean-square velocities of 3.25 and 2.28 × 10⁵ m/s. With one relaxation time, the current's spin polarisation is 59%, in favour of the majority spin.", "The remaining notes are on the crystal's structure and ground state.", "Another structure of this formula, one built by analogy with a form of SmNiB₄, in space group I4/mmm, lies 6 meV per atom below the crystal.", "The magnetic order is undecided, since the lowest states are too close to rank with confidence."]}, "run_times": {"this_property": ["Our DFT code, r²SCAN single point with band energies, 5 runs (24 atoms, 360 k-points, spin-polarised): from 36 s (bands at 66 k-points) to 65 s (bands at 402 k-points) on 16 vCPUs (AMD EPYC), summing to 4.3 min.", "BoltzTraP2, band interpolation and Boltzmann transport, 3 runs (24 atoms): from 3 s (15 bands, 66 irreducible k-points) to 5 s (15 bands, 402 irreducible k-points) on 4 vCPUs (AMD EPYC), summing to 11 s.", "Together these used 70 vCPU-minutes."]}}